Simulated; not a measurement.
{"material": "amorphous SiO₂/largely crystalline HfO₂ with an oxide layer of Pm", "family": "dipole layers between amorphous silica and largely crystalline hafnia", "design": {"dopant": "Pm", "codopant": null, "share": 50}, "added_cations_1e14_per_cm2": {"Pm": 7.26}, "method": "Learned potentials made this structure. NEP89 quenched the two films, and PET-MAD relaxed them, and then, with every mass set to 25 u, melted the middle of the stack at 5000 K, held it at 3200 K for 4.5 ps, cooled it to 1400 K in 9 ps and then to 100 K, and relaxed it. r²SCAN in our DFT code at 500 eV (PAW, Γ point, dipole correction) then relaxed it for up to 12 steps, towards 0.12 eV/Å. Atoms tagged 0 stayed where the potentials put them, and those tagged 2 moved as one body. The undoped stacks' and crystalline oxides' values were calculated beforehand in our DFT code, with the same PAW files. A threshold shift is the vacuum step of a blank, which is the same stack with a layer of HfO₂, less this stack's. The learned potential is poor for open 4f shells, so it melted La in place of Pm, and only the DFT relaxation tells the two apart. There Pm is trivalent, with its 4f electrons held in the core, so their levels are left out of the gap.", "check_against_measurements": "This method missed its check: for six elements, differences between mean shifts were 0.32 V off, where 0.25 was allowed and predicting no change gives 0.44. That supports a large change's direction, and not its size. The other quantities are unchecked. No measured shift was compared for Pm.", "limits": "There is no silicon channel, gate metal or fixed charge, and the layer was put at the interface by hand. The potentials have no explicit long-range electrostatics. PET-MAD's energies favour large dipoles more than r²SCAN's do, so it probably exaggerates differences between layers. The slab's free faces can set its gap. The melt's height is fixed by an assumed volume for each oxide, which the added thickness mostly repeats.", "note": "This is one small glass. Its step scatters from glass to glass by 0.6 to 1.2 V, depending on the layer, so only the mean of many is a prediction. A state's shares are as our DFT code divides it among the atoms, and another division would give other shares.", "caution": "Some of these results are doubtful; see the notes after them.", "zero_of_the_shifts": "The blank only adds HfO₂ to HfO₂, which should shift nothing, yet its vacuum step lies 0.26 ± 0.05 V from that of the stack with no layer, for an unknown cause. So the zero of these shifts is unsure by about that much, and those from the blank were mostly more negative than the measured ones.", "threshold_shift_of_all_cells_V": {"mean": -0.532, "standard_error": 0.08, "cells": 127, "mean_from_the_stack_with_no_layer": -0.267}, "r2SCAN": {"vacuum_step_hafnia_less_silica_eV": -1.046, "slab_gap_eV": 4.314, "highest_filled_state_shares": {"O": 0.93, "Si": 0.01, "Hf": 0.01, "Pm": 0.05}, "lowest_empty_state_shares": {"O": 0.4, "Si": 0.0, "Hf": 0.6, "Pm": 0.0}, "threshold_shift_V": -0.581, "largest_force_left_eV_per_angstrom": 1.051, "dopants": {"Pm": {"effective_coordination_number": 5.65, "oxygen_bond_angstrom": 2.367, "share_of_its_oxygens_on_Si": 0.56, "share_of_its_oxygens_on_Hf": 0.5}}, "Si_O_Si_bridges": 40, "oxygens_on_one_Si": 17, "O_O_bonds": 0}, "structure_from_the_learned_potentials": {"cell_angstrom": [10.5, 10.5, 30.0], "elements": "O O O Si O Si Si Si O O O O O O Si O Si Si O O O O O O Si O Si O O Si Si Si O Si O O O Si Si O O O O O O O O Si O O O Si O Si O O O O O O Si O Si O Si O Si O Si O Si O O O O O O O Hf O O O O O O Hf Hf Hf O Hf O Hf O O Hf O O O O O O O O O O Hf O O Hf O O O O Hf O Hf Hf O O O O Hf O Hf O O Hf O O O Hf Hf O O Hf Hf Hf Hf O Hf Hf O O Hf O Pm O O O Pm O O Pm O Pm Pm Pm O O O O Pm O Pm", "tags": "10100011111111100111100011000101010111110011101110101110000000100111000011211211212212221111122212121121122211221111222221211221111121222221222111111111111111111111", "positions_angstrom": [[5.862, 7.677, 11.755], [4.009, 0.845, 6.075], [2.02, 0.877, 11.184], [4.506, 9.771, 6.19], [3.148, 3.468, 6.543], [2.521, 4.906, 7.139], [3.297, 5.064, 10.13], [9.28, 2.954, 9.581], [4.989, 10.05, 12.608], [8.779, 4.11, 17.408], [0.056, 5.481, 18.886], [0.993, 8.011, 10.331], [3.415, 3.465, 10.499], [8.828, 9.261, 12.933], [6.128, 0.719, 12.156], [4.399, 2.02, 8.435], [7.486, 9.611, 6.382], [4.704, 2.595, 9.926], [2.775, 0.3, 15.108], [5.083, 1.635, 11.229], [9.799, 0.6, 11.532], [7.993, 0.663, 6.24], [10.472, 0.589, 6.625], [8.596, 8.468, 5.967], [4.738, 8.855, 11.513], [7.242, 5.688, 10.552], [9.773, 7.464, 6.523], [3.448, 8.718, 5.479], [9.188, 4.302, 8.653], [3.764, 10.16, 16.219], [3.411, 1.947, 7.138], [6.948, 4.112, 10.987], [0.634, 7.739, 5.634], [0.612, 1.57, 11.46], [2.069, 1.305, 7.796], [3.249, 8.239, 11.622], [0.947, 7.368, 12.9], [8.735, 9.893, 11.478], [9.388, 4.221, 15.818], [8.276, 3.192, 10.825], [2.666, 6.396, 6.431], [0.243, 10.16, 9.02], [8.978, 8.808, 10.297], [5.987, 3.548, 9.772], [0.738, 2.019, 13.057], [9.349, 5.873, 6.45], [5.238, 9.609, 10.143], [1.822, 7.356, 11.561], [2.14, 5.832, 10.957], [8.902, 1.745, 8.519], [7.306, 0.123, 11.244], [9.834, 4.478, 7.164], [4.629, 5.71, 10.765], [9.578, 4.168, 18.87], [0.213, 2.674, 10.301], [1.863, 9.152, 7.319], [10.144, 7.732, 8.1], [6.03, 9.548, 5.609], [9.42, 3.087, 6.359], [0.948, 4.583, 7.313], [9.185, 1.55, 6.918], [3.348, 5.159, 8.496], [5.934, 6.615, 10.501], [7.209, 9.273, 7.944], [2.166, 7.961, 6.205], [2.711, 3.105, 18.925], [10.345, 8.64, 9.428], [6.308, 4.087, 12.438], [1.078, 0.036, 7.681], [4.611, 9.432, 7.788], [5.838, 8.989, 8.742], [5.655, 7.423, 9.131], [3.884, 2.937, 14.8], [3.453, 8.643, 16.642], [1.708, 4.329, 24.468], [8.486, 9.324, 18.351], [3.474, 9.312, 19.728], [4.147, 0.82, 24.518], [10.083, 7.775, 18.488], [8.356, 4.153, 19.977], [1.743, 2.582, 22.512], [10.392, 7.614, 16.581], [1.707, 0.829, 24.465], [6.96, 7.823, 24.469], [5.536, 2.485, 18.895], [5.585, 4.323, 22.995], [0.336, 4.325, 22.993], [8.253, 6.072, 24.093], [7.85, 1.002, 16.96], [6.953, 2.562, 20.4], [3.564, 0.74, 17.488], [1.548, 6.071, 20.305], [3.231, 6.296, 14.421], [4.15, 4.322, 24.519], [5.584, 0.821, 22.996], [9.398, 0.825, 24.521], [0.686, 7.863, 20.866], [1.745, 9.573, 22.511], [8.646, 5.645, 15.415], [9.4, 4.324, 24.519], [5.384, 10.386, 15.908], [1.73, 7.312, 18.659], [9.716, 2.576, 22.703], [5.839, 0.784, 20.888], [6.385, 7.606, 16.597], [8.251, 9.572, 24.094], [9.721, 9.577, 22.705], [4.468, 2.572, 22.706], [9.509, 0.736, 18.168], [0.741, 4.288, 20.944], [6.995, 6.074, 22.51], [9.719, 6.074, 22.7], [5.912, 7.771, 20.686], [4.385, 4.321, 19.011], [2.887, 1.02, 20.52], [1.46, 2.479, 20.394], [8.25, 2.574, 24.096], [4.47, 9.571, 22.703], [6.996, 9.568, 22.512], [6.959, 4.326, 24.466], [1.709, 7.822, 24.462], [7.308, 9.523, 20.272], [1.746, 6.07, 22.507], [7.199, 5.873, 16.973], [5.828, 4.282, 20.858], [4.47, 6.071, 22.703], [0.334, 0.827, 22.996], [8.208, 0.989, 19.869], [3.462, 5.702, 20.121], [6.008, 5.686, 18.707], [1.636, 9.686, 20.374], [4.436, 0.62, 19.329], [9.401, 7.822, 24.515], [0.417, 0.81, 20.891], [0.337, 7.823, 22.991], [5.588, 7.821, 22.996], [3.001, 6.071, 24.091], [3.0, 2.573, 24.094], [4.15, 7.821, 24.519], [7.265, 6.254, 20.331], [3.001, 9.57, 24.093], [6.993, 2.572, 22.513], [6.957, 0.822, 24.466], [7.081, 9.529, 16.773], [3.635, 5.195, 17.398], [4.376, 7.599, 18.571], [6.116, 4.519, 16.006], [6.666, 1.354, 13.515], [8.511, 9.383, 15.444], [2.046, 6.521, 16.216], [0.499, 4.314, 15.881], [0.407, 9.776, 18.752], [4.852, 5.049, 14.006], [8.336, 6.578, 18.518], [9.414, 0.928, 14.433], [6.256, 2.278, 15.655], [9.55, 7.607, 14.308], [10.365, 2.697, 18.917], [8.454, 7.915, 20.588], [5.927, 9.717, 18.707], [8.667, 3.026, 15.018], [3.133, 1.378, 13.084], [0.111, 1.223, 16.527], [2.102, 2.539, 16.496]]}, "structure_after_r2SCAN": {"cell_angstrom": [10.5, 10.5, 30.0], "elements": "O O O Si O Si Si Si O O O O O O Si O Si Si O O O O O O Si O Si O O Si Si Si O Si O O O Si Si O O O O O O O O Si O O O Si O Si O O O O O O Si O Si O Si O Si O Si O Si O O O O O O O Hf O O O O O O Hf Hf Hf O Hf O Hf O O Hf O O O O O O O O O O Hf O O Hf O O O O Hf O Hf Hf O O O O Hf O Hf O O Hf O O O Hf Hf O O Hf Hf Hf Hf O Hf Hf O O Hf O Pm O O O Pm O O Pm O Pm Pm Pm O O O O Pm O Pm", "tags": "10100011111111100111100011000101010111110011101110101110000000100111000011211211212212221111122212121121122211221111222221211221111121222221222111111111111111111111", "positions_angstrom": [[5.796, 7.704, 11.773], [4.009, 0.845, 6.075], [2.079, 0.857, 10.782], [4.506, 9.771, 6.19], [3.148, 3.468, 6.543], [2.521, 4.906, 7.139], [3.255, 5.112, 10.136], [9.239, 2.969, 9.561], [5.168, 10.192, 12.473], [8.902, 4.464, 16.586], [0.11, 5.835, 18.121], [1.026, 7.968, 10.467], [3.455, 3.5, 10.494], [8.3, 9.47, 12.59], [6.304, 0.742, 11.796], [4.399, 2.02, 8.435], [7.486, 9.611, 6.382], [4.757, 2.71, 9.83], [2.833, 0.45, 14.32], [5.161, 1.698, 11.054], [9.883, 0.562, 11.444], [7.993, 0.663, 6.24], [10.472, 0.589, 6.625], [8.596, 8.468, 5.967], [4.742, 8.936, 11.502], [7.233, 5.746, 10.681], [9.773, 7.464, 6.523], [3.448, 8.718, 5.479], [9.188, 4.302, 8.653], [3.873, 10.426, 15.418], [3.411, 1.947, 7.138], [6.952, 4.161, 11.064], [0.634, 7.739, 5.634], [0.71, 1.538, 11.179], [2.069, 1.305, 7.796], [3.218, 8.479, 11.593], [0.812, 7.668, 12.981], [8.669, 9.994, 11.15], [9.487, 4.446, 14.985], [8.278, 3.235, 10.846], [2.666, 6.396, 6.431], [0.243, 10.16, 9.02], [9.022, 8.762, 10.192], [6.025, 3.683, 9.765], [0.94, 2.1, 12.717], [9.349, 5.873, 6.45], [5.254, 9.633, 10.115], [1.945, 7.331, 11.786], [2.093, 5.855, 10.93], [8.902, 1.745, 8.519], [7.376, 0.334, 10.636], [9.834, 4.478, 7.164], [4.612, 5.73, 10.769], [9.702, 4.47, 18.041], [0.218, 2.69, 10.146], [1.863, 9.152, 7.319], [10.144, 7.732, 8.1], [6.03, 9.548, 5.609], [9.42, 3.087, 6.359], [0.948, 4.583, 7.313], [9.185, 1.55, 6.918], [3.348, 5.159, 8.496], [5.912, 6.647, 10.524], [7.209, 9.273, 7.944], [2.166, 7.961, 6.205], [2.795, 3.471, 17.787], [10.471, 8.588, 9.452], [6.275, 4.095, 12.519], [1.078, 0.036, 7.681], [4.611, 9.432, 7.788], [5.838, 8.989, 8.742], [5.655, 7.423, 9.131], [3.919, 3.171, 14.209], [3.663, 8.84, 15.704], [1.865, 4.65, 23.551], [8.526, 9.577, 17.604], [3.59, 9.604, 18.924], [4.304, 1.14, 23.601], [10.118, 8.022, 17.773], [8.47, 4.431, 19.116], [1.9, 2.903, 21.594], [10.353, 7.692, 15.87], [1.864, 1.149, 23.547], [7.117, 8.144, 23.552], [5.589, 2.784, 17.963], [5.742, 4.644, 22.078], [0.494, 4.646, 22.075], [8.41, 6.393, 23.175], [7.857, 1.304, 16.209], [7.036, 2.888, 19.477], [3.526, 0.936, 16.682], [1.739, 6.353, 19.363], [2.895, 6.513, 13.102], [4.307, 4.642, 23.602], [5.742, 1.142, 22.079], [9.555, 1.145, 23.603], [0.84, 8.162, 19.929], [1.902, 9.894, 21.593], [8.612, 5.76, 14.516], [9.558, 4.644, 23.601], [5.48, 10.749, 15.168], [1.879, 7.588, 17.705], [9.873, 2.897, 21.785], [5.956, 1.088, 19.977], [6.9, 7.846, 15.371], [8.408, 9.892, 23.177], [9.878, 9.898, 21.788], [4.625, 2.892, 21.788], [9.563, 0.965, 17.359], [0.955, 4.593, 20.034], [7.152, 6.395, 21.592], [9.876, 6.395, 21.782], [5.998, 8.106, 19.832], [4.504, 4.65, 17.547], [3.046, 1.377, 19.564], [1.648, 2.824, 19.414], [8.407, 2.894, 23.178], [4.627, 9.891, 21.785], [7.153, 9.889, 21.594], [7.117, 4.646, 23.548], [1.866, 8.143, 23.545], [7.401, 9.766, 19.42], [1.903, 6.391, 21.589], [7.352, 6.104, 16.17], [6.05, 4.654, 19.966], [4.627, 6.392, 21.785], [0.491, 1.148, 22.078], [8.314, 1.307, 19.02], [3.597, 5.898, 18.915], [5.971, 6.189, 17.792], [1.751, 10.016, 19.474], [4.586, 0.901, 18.424], [9.558, 8.142, 23.598], [0.583, 1.171, 19.954], [0.494, 8.143, 22.073], [5.745, 8.142, 22.078], [3.158, 6.392, 23.174], [3.157, 2.894, 23.176], [4.307, 8.142, 23.602], [7.251, 6.508, 19.456], [3.158, 9.891, 23.176], [7.15, 2.893, 21.595], [7.114, 1.143, 23.548], [7.188, 9.816, 15.977], [3.626, 5.704, 16.055], [4.312, 7.893, 17.736], [6.008, 4.659, 15.729], [7.075, 1.414, 13.016], [8.918, 9.821, 15.014], [1.959, 7.12, 15.134], [0.585, 4.563, 15.026], [0.476, 10.006, 17.892], [4.58, 5.261, 13.728], [8.346, 6.836, 17.714], [9.447, 1.147, 13.765], [6.438, 2.573, 14.86], [9.229, 7.882, 13.854], [10.507, 3.027, 18.039], [8.569, 8.173, 19.743], [5.992, 9.903, 17.803], [8.731, 3.212, 14.31], [3.287, 1.612, 12.484], [0.172, 1.51, 15.77], [2.023, 2.76, 15.618]]}, "notes_on_the_results": {"known_limit": "Where our DFT code holds a lanthanide's 4f shell in the core, it uses pslibrary's PAW files with an added f projector. That projector was set by agreement with VASP, so a repeat in VASP isn't wholly independent. "}, "run_times": ["melt and quench of 2 cells with the learned potential PET-MAD, 64 runs (164 atoms): 2,072 to 5,028 s each on 4 vCPUs (AMD EPYC, Intel Xeon).", "r²SCAN relaxation in our DFT code, 128 runs (164 atoms): 156 to 1,005 s each on 16 vCPUs (AMD EPYC, Intel Xeon).", "HSE06 single point in our DFT code, 4 runs (164 atoms): 430 to 716 s each on 16 vCPUs (AMD EPYC, Intel Xeon)."]}